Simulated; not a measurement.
{"formula": "Ba4Sr5Ca2", "space_group": "C2/m", "property": "magnetic ground state among collinear orders", "method": {"name": "r²SCAN", "program": "dft", "known_error": "On metals with no moment on V to Ni or in an f shell in our tests, it told rightly whether a magnet has a net moment or is an antiferromagnet in 4 of 7, gave moments to 7 of 18 that have no magnetic order, and made weak magnets' moments several times too large. Its competing phases and elements may have used any of our builds. Put on one zero, their energies agreed within 0.13 meV per atom in nine of ten, but about one magnetic run in fifty ended in another state."}, "notes": ["The moments are spins alone, and a site's is that within a sphere whose radius is about 0.4 of its atom's shortest bond.", "A label such as Ba1 counts that element's sites, in the structure's order."], "caution": "Some of these results are doubtful; see the notes after them.", "structure": {"cell": {"a": 29.381, "b": 4.107, "c": 10.566, "beta": 94.03}, "sites": [["Ba", "4i", 0.226, 0, 0.82], ["Ba", "4i", 0.459, 0, 0.6436], ["Sr", "2a", 0, 0, 0], ["Sr", "4i", 0.3192, 0, 0.5348], ["Sr", "4i", 0.3702, 0, 0.9425], ["Ca", "4i", 0.0892, 0, 0.7073]], "relaxed_in": "r²SCAN", "starting_structure": "a calculated one from the Alexandria database"}, "values": {"magnetic_order": "antiferromagnetic", "kind_of_order_is_decided_in_this_method": true, "net_moment_μB_per_formula_unit": 0.0}, "ground_state": {"method": "r²SCAN", "program": "dft", "energy_above_hull_meV_per_atom": 58}, "notes_on_the_results": {"notes": ["By their coarse meshes of k-points, the list's energies can be several meV off.", "Spins are parallel out to 4.11 Å, and opposed in all of the Ba1–Sr2 pairs at 4.21 Å and in all of the Ba2–Sr3 pairs at 4.23 Å. DFT often gives a metal weak moments that the real one lacks, so this one's may not be real.", "This is the lowest state found from eight collinear starts. The list's distances and energies, per magnetic atom, are from rougher runs with fewer k-points, on the structure relaxed from parallel spins. With the two compared states relaxed and with the full k-points, this state lies 16.9 meV per magnetic atom below parallel spins. Most of the moment lies outside the spheres of the atoms that count as magnetic, so these energies aren't couplings between those atoms' spins. The atoms that count as magnetic here are 3/4 of the Ba and 3/5 of the Sr.", "In its magnetic order, a distortion shifts atoms by up to 0.04 Å, which is averaged out in the structure that is given."]}}